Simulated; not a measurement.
{"formula": "TlMn3Br8", "space_group": "R-3m", "property": "magnetic ground state among collinear orders", "method": {"name": "r²SCAN+U+rVV10 (U = 1.7 eV on Mn)", "program": "dft", "known_error": "On oxides and halides with a U in our tests, it told rightly whether a magnet has a net moment or is an antiferromagnet in 158 of 184, missed measured ordered moments by 0.3 μB on average, and gave an order to 10 of 11 that really have none. Its competing phases and elements may have used any of our builds. Put on one zero, their energies agreed within 0.13 meV per atom in nine of ten, but about one magnetic run in fifty ended in another state."}, "notes": ["The moments are spins alone, and a site's is that within a sphere whose radius is about 0.4 of its atom's shortest bond.", "A label such as Br1 counts that element's sites, in the structure's order.", "The values with spin–orbit coupling rest on a further run, with no atom moved and the spins started along c. All the others leave it out.", "Moments that are too large can reverse the polarisation's sign, as they do in iron."], "caution": "Some of these results are doubtful; see the notes after them.", "structure": {"cell": {"a": 7.952, "c": 18.76}, "sites": [["Tl", "3a", 0, 0, 0], ["Mn", "9e", 0.5, 0, 0], ["Br", "6c", 0, 0, 0.2529], ["Br", "18h", 0.1538, 0.8462, 0.584]], "relaxed_in": "r²SCAN+U+rVV10 (U = 1.7 eV on Mn)", "starting_structure": "a calculated one from the Alexandria database"}, "values": {"magnetic_order": "ferromagnetic", "kind_of_order_is_decided_in_this_method": false, "net_moment_μB_per_formula_unit": 14.6, "magnetisation_T": 0.5, "site_moments_μB": {"Tl": -0.1, "Mn": 4.57, "Br1": 0.06}, "spin_polarisation_at_fermi_level_percent": -30, "with_spin_orbit": {"sizes_of_spin_moments_μB": {"Mn": 4.57}, "net_spin_moment_μB_per_formula_unit": 14.49}, "without_it_on_the_same_k_points": {"sizes_of_spin_moments_μB": {"Mn": 4.57}, "net_spin_moment_μB_per_formula_unit": 14.49}, "list_of_orders": [{"order": "parallel spins", "energy_meV_per_magnetic_atom": 0}, {"order": "spins opposed in none of the Mn–Mn pairs at 3.98 Å, all at 6.66 Å and none at 6.89 Å", "energy_meV_per_magnetic_atom": 1.5}, {"order": "spins opposed in 2/3 of the Mn–Mn pairs at 3.98 Å, 1/3 at 6.66 Å and 1/3 at 6.89 Å", "energy_meV_per_magnetic_atom": 2.1}, {"order": "spins opposed in 2/3 of the Mn–Mn pairs at 3.98 Å, 2/3 at 6.66 Å and 1/3 at 6.89 Å", "energy_meV_per_magnetic_atom": 2.9}]}, "ground_state": {"method": "r²SCAN+U+rVV10", "program": "dft", "energy_above_hull_meV_per_atom": 52}, "notes_on_the_results": {"notes": ["By their coarse meshes of k-points, the list's energies can be several meV off.", "The polarisation is averaged over about 0.1 eV, and is negative since it favours the minority spin.", "The crystal's relaxation began in space group C2/m with 12 atoms in the primitive cell, and ended within 0.03 Å of the higher symmetry of space group R-3m.", "The magnetic order is undecided, since the lowest states are too close to rank with confidence. One of them has opposed spins and no net moment, and the values are for another.", "This is the lowest state found from 11 collinear starts. The list's distances and energies, per Mn, are from rougher runs with fewer k-points, on the structure relaxed from parallel spins. With the two compared states relaxed and with the full k-points, the best other state lies 0.4 meV per Mn higher. The list leaves out further states, from +4.4 up.", "The electrons with a U may settle in several states, and this is the lowest that a search found in this cell.", "The ground state's Fermi level lies about 0.4 eV below a gap of about 2.3 eV, with 1 hole between them for every 12 atoms. It isn't a half-metal: the minority spin has a gap of 2.48 eV, but the Fermi level lies 0.13 eV below it.", "The crystal comes out as a metal with its U, which suits insulators: a U favours moments, and an order of charges or orbitals that would open a gap can be missed."]}}